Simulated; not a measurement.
{"series": "on α-cristobalite SiO₂(101) with 4.9 single silanols per nm²: first MEt₃ binds at O–H and loses Et as C₂H₆; and in this step O₃ enters a C–H bond of the grafted group's Et", "what_changes": "the central atom M", "about": "These values are gathered from the members' own records, and the series may have further members that aren't given here. A pair of members is compared in the methods that have both. The methods disagree on it if two put it in opposite orders, each by more than any stated margin, and it's otherwise too close to tell if one is within that margin. Signs are counted likewise. A percentage is null where the mean size is within the margin. Agreement between methods doesn't show that they're right.", "quantities": [{"quantity": "the barrier from the lowest earlier minimum on the surface to the saddle, in eV"}, {"quantity": "the largest rise on the whole way from the reactants to the products, any desorption included, in eV"}, {"quantity": "the saddle's energy from the gas, in eV"}, {"quantity": "the adsorption energy, in eV", "methods_and_checks": ["Plane-wave PAW DFT on slabs in the DFT code, with no zero-point terms. A learned potential proposed the structures, r²SCAN+rVV10 converged them, and any other method is a single point on those. This sort of step hasn't been checked against measurements. Where 17 of our saddles' energies from the gas were set against experiments, mostly for small molecules on silicon and metals, r²SCAN+rVV10 was off by 0.38 eV on average (70% of their mean size), and too low in 16. On the same structures the error was 0.30 eV (55%) in rev-vdW-DF2, 0.28 eV (51%) in RPBE. RPBE has no dispersion term, so can put a state that dispersion binds, as it does a large adsorbed molecule, far too high. The methods' agreement is therefore also counted without it. A value “on a cluster” is a hybrid's on the slab, corrected to the named method on a cluster that is cut from it, and so isn't independent of that hybrid's."], "members": [{"member": "Al", "note": "Its own record lists a doubt. In its adsorbed state the surface is already a radical, so the gas has begun to react. The program warned of one of its states in rev-vdW-DF2 and RPBE.", "r²SCAN+rVV10": -1.71, "HSE06-D3(BJ)": -1.3, "rev-vdW-DF2": -1.26, "RPBE": -0.83, "ωB97M-V": -1.28}, {"member": "Ga", "note": "Its own record lists a doubt. In its adsorbed state the surface is already a radical, so the gas has begun to react.", "r²SCAN+rVV10": -1.16, "HSE06-D3(BJ)": -0.89, "rev-vdW-DF2": -0.82, "RPBE": -0.59, "ωB97M-V": -0.74}], "agreement": {"margin": 0.03, "all methods but RPBE": {"on_each_member's_sign": {"agree": 2, "disagree": 0}, "on_each_pair's_order": {"agree": 1, "disagree": 0}}, "all methods": {"on_each_member's_sign": {"agree": 2, "disagree": 0}, "on_each_pair's_order": {"agree": 1, "disagree": 0}}, "HSE06-D3(BJ) against r²SCAN+rVV10": {"on_each_member's_sign": {"agree": 2, "disagree": 0}, "on_each_pair's_order": {"agree": 1, "disagree": 0}, "mean_difference": 0.34, "mean_absolute_difference_as_percent_of_the_mean_size": 23.7, "mean_absolute_difference_in_changes_between_members_as_percent_of_their_mean_size": 25.5}, "rev-vdW-DF2 against r²SCAN+rVV10": {"on_each_member's_sign": {"agree": 2, "disagree": 0}, "on_each_pair's_order": {"agree": 1, "disagree": 0}, "mean_difference": 0.395, "mean_absolute_difference_as_percent_of_the_mean_size": 27.5, "mean_absolute_difference_in_changes_between_members_as_percent_of_their_mean_size": 20.0}, "ωB97M-V against r²SCAN+rVV10": {"on_each_member's_sign": {"agree": 2, "disagree": 0}, "on_each_pair's_order": {"agree": 1, "disagree": 0}, "mean_difference": 0.425, "mean_absolute_difference_as_percent_of_the_mean_size": 29.6, "mean_absolute_difference_in_changes_between_members_as_percent_of_their_mean_size": 1.8}, "RPBE against r²SCAN+rVV10": {"on_each_member's_sign": {"agree": 2, "disagree": 0}, "on_each_pair's_order": {"agree": 1, "disagree": 0}, "mean_difference": 0.725, "mean_absolute_difference_as_percent_of_the_mean_size": 50.5, "mean_absolute_difference_in_changes_between_members_as_percent_of_their_mean_size": 56.4}}}, {"quantity": "the reaction energy, in eV", "methods_and_checks": ["Plane-wave PAW DFT on slabs in the DFT code, with no zero-point terms. A learned potential proposed the structures, r²SCAN+rVV10 converged them, and any other method is a single point on those. This sort of step hasn't been checked against measurements. Where 17 of our saddles' energies from the gas were set against experiments, mostly for small molecules on silicon and metals, r²SCAN+rVV10 was off by 0.38 eV on average (70% of their mean size), and too low in 16. On the same structures the error was 0.30 eV (55%) in rev-vdW-DF2, 0.28 eV (51%) in RPBE. RPBE has no dispersion term, so can put a state that dispersion binds, as it does a large adsorbed molecule, far too high. The methods' agreement is therefore also counted without it. A value “on a cluster” is a hybrid's on the slab, corrected to the named method on a cluster that is cut from it, and so isn't independent of that hybrid's."], "members": [{"member": "Al", "note": "Its own record lists a doubt.", "r²SCAN+rVV10": -2.63, "HSE06-D3(BJ)": -2.57, "rev-vdW-DF2": -2.3, "RPBE": -1.57, "ωB97M-V": -2.81}, {"member": "Ga", "note": "Its own record lists a doubt.", "r²SCAN+rVV10": -2.52, "HSE06-D3(BJ)": -2.49, "rev-vdW-DF2": -2.23, "RPBE": -1.68, "ωB97M-V": -2.7}], "agreement": {"margin": 0.03, "all methods but RPBE": {"on_each_member's_sign": {"agree": 2, "disagree": 0}, "on_each_pair's_order": {"agree": 1, "disagree": 0}}, "all methods": {"on_each_member's_sign": {"agree": 2, "disagree": 0}, "on_each_pair's_order": {"agree": 0, "disagree": 1}}, "HSE06-D3(BJ) against r²SCAN+rVV10": {"on_each_member's_sign": {"agree": 2, "disagree": 0}, "on_each_pair's_order": {"agree": 1, "disagree": 0}, "mean_difference": 0.045, "mean_absolute_difference_as_percent_of_the_mean_size": 1.7, "mean_absolute_difference_in_changes_between_members_as_percent_of_their_mean_size": 27.3}, "rev-vdW-DF2 against r²SCAN+rVV10": {"on_each_member's_sign": {"agree": 2, "disagree": 0}, "on_each_pair's_order": {"agree": 1, "disagree": 0}, "mean_difference": 0.31, "mean_absolute_difference_as_percent_of_the_mean_size": 12.0, "mean_absolute_difference_in_changes_between_members_as_percent_of_their_mean_size": 36.4}, "ωB97M-V against r²SCAN+rVV10": {"on_each_member's_sign": {"agree": 2, "disagree": 0}, "on_each_pair's_order": {"agree": 1, "disagree": 0}, "mean_difference": -0.18, "mean_absolute_difference_as_percent_of_the_mean_size": 7.0, "mean_absolute_difference_in_changes_between_members_as_percent_of_their_mean_size": 0.0}, "RPBE against r²SCAN+rVV10": {"on_each_member's_sign": {"agree": 2, "disagree": 0}, "on_each_pair's_order": {"agree": 0, "disagree": 1}, "mean_difference": 0.95, "mean_absolute_difference_as_percent_of_the_mean_size": 36.9, "mean_absolute_difference_in_changes_between_members_as_percent_of_their_mean_size": 200.0}}}]}